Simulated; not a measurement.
{"material": "amorphous SiO₂/largely crystalline HfO₂ with an oxide layer of 75% Ce and 25% Eu", "family": "dipole layers between amorphous silica and largely crystalline hafnia", "design": {"dopant": "Eu", "codopant": "Ce", "share": 75}, "added_cations_1e14_per_cm2": {"Ce": 5.44, "Eu": 1.81}, "method": "Learned potentials made this structure. NEP89 quenched the two films, and PET-MAD relaxed them, and then, with every mass set to 25 u, melted the middle of the stack at 5000 K, held it at 3200 K for 4.5 ps, cooled it to 1400 K in 9 ps and then to 100 K, and relaxed it. r²SCAN in VASP at 420 eV (PAW, Γ point, dipole correction) then relaxed it for up to 12 steps, towards 0.12 eV/Å. Atoms tagged 0 stayed where the potentials put them, and those tagged 2 moved as one body. A threshold shift is the vacuum step of a blank, which is the same stack with a layer of HfO₂, less this stack's. The learned potential is poor for open 4f shells, so it melted Y in place of Eu, and only the DFT relaxation tells the two apart. There Eu is trivalent, with its 4f electrons held in the core, so their levels are left out of the gap. Our DFT code has no PAW file of Eu, Gd or Yb with 4f in the core, so VASP calculated these cells. The undoped ones are our DFT code's.", "check_against_measurements": "This method missed its check: for six elements, differences between mean shifts were 0.32 V off, where 0.25 was allowed and predicting no change gives 0.44. That supports a large change's direction, and not its size. The other quantities are unchecked. No measured shift was compared for Ce. No measured shift was compared for Eu.", "limits": "There is no silicon channel, gate metal or fixed charge, and the layer was put at the interface by hand. The potentials have no explicit long-range electrostatics. PET-MAD's energies favour large dipoles more than r²SCAN's do, so it probably exaggerates differences between layers. The slab's free faces can set its gap. The melt's height is fixed by an assumed volume for each oxide, which the added thickness mostly repeats.", "note": "This is one small glass. Its step scatters from glass to glass by 0.6 to 1.2 V, depending on the layer, so only the mean of many is a prediction. A state's shares are of its weight inside VASP's PAW spheres, and another division would give other shares.", "zero_of_the_shifts": "The blank only adds HfO₂ to HfO₂, which should shift nothing, yet its vacuum step lies 0.26 ± 0.05 V from that of the stack with no layer, for an unknown cause. So the zero of these shifts is unsure by about that much, and those from the blank were mostly more negative than the measured ones.", "threshold_shift_of_all_cells_V": {"mean": -0.483, "standard_error": 0.062, "cells": 123, "mean_from_the_stack_with_no_layer": -0.203}, "r2SCAN": {"vacuum_step_hafnia_less_silica_eV": -1.329, "slab_gap_eV": 1.348, "highest_filled_state_shares": {"O": 0.95, "Si": 0.01, "Hf": 0.0, "Ce": 0.03, "Eu": 0.01}, "lowest_empty_state_shares": {"O": 0.01, "Si": 0.0, "Hf": 0.0, "Ce": 0.99, "Eu": 0.0}, "threshold_shift_V": 0.039, "largest_force_left_eV_per_angstrom": 0.361, "dopants": {"Ce": {"effective_coordination_number": 5.21, "oxygen_bond_angstrom": 2.254, "share_of_its_oxygens_on_Si": 0.33, "share_of_its_oxygens_on_Hf": 0.7}, "Eu": {"effective_coordination_number": 4.16, "oxygen_bond_angstrom": 2.275, "share_of_its_oxygens_on_Si": 0.38, "share_of_its_oxygens_on_Hf": 0.5}}, "Si_O_Si_bridges": 41, "oxygens_on_one_Si": 14, "O_O_bonds": 0}, "structure_from_the_learned_potentials": {"cell_angstrom": [10.5, 10.5, 29.0], "elements": "O O O Si O Si Si Si Si O O O Si O O Si O O Si O Si O O Si O Si O Si O Si O O O O O Si O O Si O Si O O O O O O Si O O O O O O O Si O Si Si Si Si O Si O O O O O Si O O O O Hf O Hf Hf O O O O O O O O O Hf Hf O O O Hf O Hf O O O O Hf O Hf O O O Hf O Hf Hf O O O O Hf Hf Hf O Hf Hf O Hf O O O Hf Hf Hf O O O Hf O Hf O O O O O O O O Hf O O O O Ce O O O Eu O O O O O Ce O Ce O O Ce O O Ce Ce O Eu", "tags": "10100111100101111100001100001000111111010101001000010001111010110101010022122122122221112121112222212211211121221221111211112212122111212111122211111111111111111111111", "positions_angstrom": [[2.906, 5.608, 9.914], [8.64, 5.703, 7.337], [2.017, 9.697, 8.899], [5.654, 4.928, 6.527], [6.681, 10.021, 8.637], [5.403, 0.436, 8.526], [10.43, 4.846, 11.696], [3.669, 6.76, 10.755], [1.66, 4.894, 9.119], [6.353, 4.644, 7.974], [8.553, 8.902, 7.219], [2.34, 2.108, 12.114], [1.719, 0.686, 8.318], [9.357, 1.988, 10.008], [6.505, 4.498, 12.922], [9.415, 0.537, 10.699], [4.363, 9.82, 7.97], [0.367, 0.328, 11.476], [2.967, 1.622, 5.749], [2.766, 3.223, 5.438], [8.082, 9.222, 8.716], [2.188, 3.916, 7.807], [4.75, 3.537, 11.091], [1.891, 0.925, 11.17], [8.873, 7.211, 5.19], [7.969, 4.474, 8.184], [9.904, 9.843, 5.178], [2.728, 4.519, 6.392], [0.978, 4.734, 12.904], [0.227, 0.651, 5.719], [0.451, 7.987, 6.56], [4.494, 1.259, 5.256], [7.08, 2.415, 10.984], [9.268, 10.023, 9.487], [8.247, 4.44, 9.753], [3.321, 8.78, 8.615], [1.713, 1.545, 9.674], [10.001, 7.663, 16.053], [8.563, 2.838, 5.796], [2.787, 10.097, 11.443], [8.208, 5.837, 5.766], [4.999, 1.108, 9.962], [2.876, 1.287, 7.343], [3.898, 4.631, 13.389], [8.455, 3.114, 7.41], [5.592, 3.574, 5.662], [9.276, 3.645, 11.999], [9.53, 8.482, 6.006], [0.432, 0.506, 7.335], [6.58, 5.996, 5.719], [1.726, 0.815, 5.057], [9.614, 6.201, 11.584], [4.114, 5.325, 6.653], [0.811, 6.047, 8.346], [7.326, 1.817, 5.381], [8.742, 7.631, 14.998], [2.78, 7.444, 11.944], [2.646, 8.929, 12.573], [5.039, 4.663, 12.259], [1.43, 6.865, 7.094], [5.489, 2.097, 11.165], [1.761, 5.754, 5.943], [8.474, 3.137, 10.706], [0.677, 4.33, 10.274], [8.563, 4.352, 5.11], [5.036, 6.1, 11.394], [5.712, 1.647, 7.494], [4.084, 8.024, 9.83], [5.797, 2.002, 5.924], [6.466, 8.178, 12.906], [2.737, 7.598, 7.724], [9.898, 2.016, 5.415], [8.212, 2.901, 22.13], [9.686, 9.9, 23.514], [7.952, 5.332, 17.706], [9.687, 2.9, 23.514], [1.848, 8.15, 22.411], [4.491, 8.008, 19.611], [0.482, 4.648, 23.882], [2.961, 6.4, 22.127], [6.167, 0.322, 15.208], [5.682, 6.402, 21.933], [8.54, 1.151, 23.943], [3.289, 4.65, 23.941], [8.21, 6.403, 22.13], [6.037, 9.371, 17.824], [3.712, 2.595, 19.866], [9.933, 10.156, 13.418], [0.481, 8.151, 23.885], [9.804, 7.786, 19.802], [5.681, 9.9, 21.933], [7.584, 10.195, 16.714], [7.272, 0.692, 20.228], [0.281, 8.157, 17.946], [0.435, 2.899, 21.926], [5.73, 1.15, 23.89], [2.964, 2.9, 22.126], [8.541, 8.152, 23.943], [4.435, 2.899, 23.517], [7.338, 1.541, 17.446], [7.099, 1.151, 22.418], [3.288, 1.151, 23.94], [5.775, 3.389, 15.614], [7.465, 8.458, 15.583], [7.1, 4.651, 22.416], [7.319, 8.371, 20.326], [5.014, 5.937, 19.892], [9.182, 9.753, 20.059], [0.432, 9.899, 21.927], [3.882, 9.999, 16.679], [0.433, 6.401, 21.928], [8.542, 4.653, 23.942], [5.753, 9.741, 19.801], [7.097, 8.152, 22.42], [1.851, 4.648, 22.411], [10.01, 2.687, 17.715], [4.217, 8.073, 17.486], [5.655, 8.932, 14.426], [4.577, 0.771, 19.463], [4.432, 9.9, 23.517], [2.069, 1.417, 20.377], [6.855, 5.074, 20.201], [0.702, 9.782, 19.155], [8.71, 6.022, 19.542], [1.849, 1.151, 22.41], [9.686, 6.401, 23.514], [9.703, 1.245, 19.85], [5.73, 4.65, 23.887], [5.318, 3.097, 18.569], [4.433, 6.399, 23.517], [5.685, 2.899, 21.932], [10.11, 1.941, 15.788], [1.28, 9.166, 13.441], [0.8, 0.509, 16.801], [3.288, 8.15, 23.939], [8.936, 9.484, 18.016], [0.481, 1.151, 23.882], [9.351, 4.283, 19.989], [5.031, 6.14, 17.898], [8.245, 6.079, 15.008], [0.922, 1.278, 18.731], [2.96, 9.9, 22.127], [8.21, 9.901, 22.13], [5.729, 8.15, 23.892], [0.774, 3.665, 15.548], [8.136, 2.698, 19.186], [0.688, 1.198, 14.194], [7.78, 7.938, 9.655], [10.426, 6.1, 18.149], [7.604, 6.954, 11.513], [8.56, 0.298, 12.063], [5.011, 7.456, 15.675], [3.601, 4.636, 20.231], [2.213, 7.991, 17.366], [8.917, 0.334, 15.107], [6.923, 2.425, 14.07], [5.435, 1.569, 12.692], [2.248, 3.308, 13.854], [2.732, 2.34, 18.142], [9.167, 8.31, 13.602], [2.322, 10.351, 15.372], [3.76, 9.243, 13.724], [3.265, 1.731, 15.283], [4.847, 1.77, 17.046], [9.819, 5.057, 16.41], [8.612, 3.2, 15.209], [6.254, 5.517, 16.156]]}, "structure_after_r2SCAN": {"cell_angstrom": [10.5, 10.5, 29.0], "elements": "O O O Si O Si Si Si Si O O O Si O O Si O O Si O Si O O Si O Si O Si O Si O O O O O Si O O Si O Si O O O O O O Si O O O O O O O Si O Si Si Si Si O Si O O O O O Si O O O O Hf O Hf Hf O O O O O O O O O Hf Hf O O O Hf O Hf O O O O Hf O Hf O O O Hf O Hf Hf O O O O Hf Hf Hf O Hf Hf O Hf O O O Hf Hf Hf O O O Hf O Hf O O O O O O O O Hf O O O O Ce O O O Eu O O O O O Ce O Ce O O Ce O O Ce Ce O Eu", "tags": "10100111100101111100001100001000111111010101001000010001111010110101010022122122122221112121112222212211211121221221111211112212122111212111122211111111111111111111111", "positions_angstrom": [[2.932, 5.564, 9.883], [8.64, 5.703, 7.337], [2.011, 9.691, 8.891], [5.654, 4.928, 6.527], [6.681, 10.021, 8.637], [5.408, 0.444, 8.529], [10.514, 4.804, 11.7], [3.682, 6.71, 10.729], [1.665, 4.88, 9.102], [6.353, 4.644, 7.974], [8.553, 8.902, 7.219], [2.392, 2.033, 12.132], [1.719, 0.686, 8.318], [9.334, 2.029, 9.986], [6.517, 4.499, 13.046], [9.409, 0.582, 10.676], [4.361, 9.827, 7.996], [0.362, 0.342, 11.446], [2.967, 1.622, 5.749], [2.766, 3.223, 5.438], [8.082, 9.222, 8.716], [2.188, 3.916, 7.807], [4.717, 3.501, 11.263], [1.906, 0.903, 11.149], [8.873, 7.211, 5.19], [7.969, 4.474, 8.184], [9.904, 9.843, 5.178], [2.728, 4.519, 6.392], [1.05, 4.635, 12.918], [0.227, 0.651, 5.719], [0.451, 7.987, 6.56], [4.494, 1.259, 5.256], [7.063, 2.48, 11.036], [9.248, 10.044, 9.495], [8.231, 4.463, 9.763], [3.322, 8.772, 8.62], [1.714, 1.55, 9.669], [10.081, 7.588, 15.868], [8.563, 2.838, 5.796], [2.778, 10.049, 11.369], [8.208, 5.837, 5.766], [5.008, 1.147, 9.954], [2.876, 1.287, 7.343], [3.969, 4.675, 13.573], [8.455, 3.114, 7.41], [5.592, 3.574, 5.662], [9.298, 3.658, 12.0], [9.53, 8.482, 6.006], [0.432, 0.506, 7.335], [6.58, 5.996, 5.719], [1.726, 0.815, 5.057], [9.768, 6.193, 11.585], [4.114, 5.325, 6.653], [0.811, 6.047, 8.346], [7.326, 1.817, 5.381], [8.824, 7.585, 14.815], [2.74, 7.384, 11.884], [2.651, 8.877, 12.488], [5.051, 4.669, 12.376], [1.43, 6.865, 7.094], [5.482, 2.075, 11.2], [1.761, 5.754, 5.943], [8.467, 3.166, 10.722], [0.713, 4.288, 10.27], [8.563, 4.352, 5.11], [5.015, 6.052, 11.432], [5.712, 1.647, 7.494], [4.092, 7.986, 9.816], [5.797, 2.002, 5.924], [6.473, 8.19, 12.825], [2.737, 7.598, 7.724], [9.898, 2.016, 5.415], [8.284, 2.559, 21.927], [9.758, 9.558, 23.312], [7.986, 5.348, 17.47], [9.759, 2.558, 23.312], [1.92, 7.808, 22.209], [4.592, 7.724, 19.402], [0.554, 4.306, 23.679], [3.033, 6.058, 21.924], [6.262, 0.243, 15.127], [5.754, 6.06, 21.73], [8.612, 0.809, 23.74], [3.361, 4.308, 23.738], [8.282, 6.061, 21.928], [6.126, 9.136, 17.648], [3.837, 2.292, 19.753], [9.974, 10.144, 13.348], [0.553, 7.809, 23.682], [9.926, 7.579, 19.663], [5.753, 9.558, 21.731], [7.678, 10.014, 16.63], [7.387, 0.341, 20.057], [0.356, 7.984, 17.786], [0.507, 2.557, 21.724], [5.802, 0.808, 23.687], [3.036, 2.558, 21.924], [8.613, 7.81, 23.741], [4.507, 2.557, 23.314], [7.464, 1.345, 17.359], [7.171, 0.809, 22.216], [3.36, 0.809, 23.737], [5.83, 3.126, 15.523], [7.523, 8.356, 15.422], [7.172, 4.309, 22.214], [7.387, 7.969, 20.119], [5.092, 5.627, 19.647], [9.3, 9.518, 19.93], [0.504, 9.557, 21.725], [4.034, 9.744, 16.424], [0.505, 6.059, 21.725], [8.614, 4.311, 23.739], [5.851, 9.429, 19.631], [7.169, 7.81, 22.217], [1.923, 4.307, 22.209], [10.105, 2.447, 17.698], [4.277, 7.83, 17.31], [5.666, 8.889, 14.349], [4.71, 0.479, 19.312], [4.504, 9.558, 23.315], [2.195, 1.089, 20.214], [6.92, 4.787, 19.973], [0.795, 9.565, 18.998], [8.714, 5.904, 19.353], [1.921, 0.809, 22.208], [9.758, 6.059, 23.312], [9.814, 0.98, 19.782], [5.802, 4.308, 23.684], [5.404, 2.862, 18.5], [4.505, 6.057, 23.314], [5.757, 2.557, 21.73], [10.162, 1.827, 15.771], [1.295, 9.132, 13.365], [0.834, 0.328, 16.69], [3.36, 7.808, 23.736], [9.029, 9.275, 17.884], [0.553, 0.809, 23.68], [9.369, 4.146, 19.785], [5.028, 5.882, 17.659], [8.359, 6.028, 14.714], [1.003, 1.05, 18.616], [3.032, 9.559, 21.924], [8.282, 9.559, 21.928], [5.801, 7.808, 23.689], [0.827, 3.515, 15.551], [8.245, 2.456, 19.124], [0.733, 1.123, 14.16], [7.812, 7.916, 9.624], [10.471, 5.958, 17.95], [7.695, 6.9, 11.501], [8.567, 0.383, 12.062], [5.054, 7.316, 15.476], [3.698, 4.336, 20.071], [2.282, 7.839, 17.191], [8.955, 0.272, 15.026], [7.024, 2.219, 14.015], [5.486, 1.427, 12.683], [2.336, 3.233, 13.892], [2.844, 2.06, 18.024], [9.204, 8.303, 13.422], [2.369, 10.217, 15.278], [3.786, 9.173, 13.616], [3.322, 1.629, 15.227], [4.937, 1.561, 16.938], [9.83, 4.983, 16.202], [8.675, 3.132, 15.228], [6.271, 5.37, 15.778]]}, "run_times": ["melt and quench of 2 cells with the learned potential PET-MAD, 64 runs (167 atoms): 2,068 to 5,262 s each on 4 vCPUs (AMD EPYC, Intel Xeon).", "r²SCAN relaxation in VASP, 128 runs (167 atoms): 1,281 to 13,931 s each on 16 vCPUs (AMD EPYC, Intel Xeon).", "HSE06 single point in VASP, 4 runs (167 atoms): 1,666 to 3,541 s each on 16 vCPUs (AMD EPYC, Intel Xeon)."]}